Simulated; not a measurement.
{"formula": "TlSn2VBr8", "space_group": "P-1", "property": "Bader charges", "method": {"name": "r²SCAN+U+rVV10 (U = 1 eV on V), with Bader's analysis of the density", "program": "our DFT code", "known_error": "In our tests on over 100 crystals, our DFT code's and VASP's mean charges of an element differed by 0.01 e in the median, and by about 0.3 e at most, in perchlorates, where our DFT code's match a calculation with all the electrons."}, "notes": ["A Bader charge is not an oxidation state: in a salt it's usually smaller, and in an alloy it also counts how the atoms share the space.", "Our own script averages the atoms' charges, and gives any maximum of the density on a bond between two like atoms of a non-metal or metalloid to those atoms.", "The values leave out spin–orbit coupling.", "The remaining notes are on the crystal's structure and ground state.", "In our tests on five chlorides and bromides, the gap in r²SCAN with a U was up to 1.5 eV too narrow.", "r²SCAN+U+rVV10 can choose the wrong magnetic order, or give one to a crystal that really has none."], "caution": "The crystal's structure or ground state is in some doubt; see the notes after the results.", "structure": {"cell": {"a": 6.843, "b": 6.844, "c": 8.543, "alpha": 89.9, "beta": 71.5, "gamma": 98.01}, "sites": [["Tl", "1a", 0, 0, 0], ["Sn", "2i", 0.3534, 0.4466, 0.2681], ["V", "1b", 0, 0, 0.5], ["Br", "2i", 0.103, 0.7054, 0.6134], ["Br", "2i", 0.2238, 0.2184, 0.6331], ["Br", "2i", 0.2513, 0.5506, -0.0048], ["Br", "2i", 0.3262, 0.0371, 0.2288]], "relaxed_in": "r²SCAN+U+rVV10 (U = 1 eV on V)", "starting_structure": "a calculated one from the Alexandria database"}, "values": {"mean_charges_e": {"Tl": 0.74, "Sn": 1.2, "V": 1.62, "Br": -0.59}, "mean_basin_volumes_Å3": {"Tl": 33.0, "Sn": 25.7, "V": 10.3, "Br": 35.1}}, "ground_state": {"method": "r²SCAN+U+rVV10", "program": "our DFT code", "energy_above_hull_meV_per_atom": 54, "magnetic_order": "ferromagnetic", "kind_of_order_is_decided_in_this_method": false}, "notes_on_the_results": {"notes": ["The remaining notes are on the crystal's structure and ground state.", "The crystal's relaxation moved far from the starting structure.", "The magnetic order is undecided, since the lowest states are too close to rank with confidence.", "The gap depends on the order: in r²SCAN+U+rVV10 and on the same k-points, another state, with opposed spins and no net moment, has a gap that is 0.12 eV wider."]}, "run_times": {"this_property": ["Our DFT code, r²SCAN+U+rVV10 single point with Bader charges (12 atoms, 120 k-points, spin-polarised): 82 s on 16 vCPUs (Intel Xeon)."]}}